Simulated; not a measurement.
{"material": "amorphous Na₂Si₂O₅", "defect": "Cr in place of Si", "method": "These results are calculated by density functional theory, in the hybrid HSE06 unless a key names another functional. The film is modelled by 6 periodic cells, with no surface, which were chosen from 8 for a low energy, a wide gap and few dangling bonds. First the learned potential PET-MAD-S 1.6 quenched them from the melt at about 70 K/ps, with springs to keep hot anions from pairing. r²SCAN then aged each by keeping whichever of over 100 local disturbances lowered it, and r²SCAN+rVV10 relaxed it to zero stress. Plain r²SCAN then relaxed its atoms once more. Each site is a random Si atom of a cell. The film only relaxes about the defect, and isn't melted or annealed with it, so an impurity that was there during growth may be bonded otherwise. Our plane-wave PAW DFT code relaxed each charge at fixed volume and spin, first in r²SCAN (500 eV) from distorted starts and from the neighbouring charges' structures, and then in HSE06 (450 eV) from the best of those, at the k-point (¼, ¼, ¼), with Γ too for the band edges. Spin–orbit coupling and zero-point motion are left out. Charged cells have Kumagai and Oba's correction, and vertical levels that of Gake et al., both in our own code, with the film's dielectric constants from perturbation theory in r²SCAN, at Γ in one to three of its cells. A carrier that is trapped away from the defect gets a point charge of its own, even in a neutral cell. Where such a neutral has one pair and no spin, the defect's point charge is shifted by the dipole of the ions' moves. With a distant carrier the correction is rough, and can be off by more than the error stated below.", "known_error": "In our tests, mostly on vacancies, H and main-group guests in oxides and nitrides, a site's thermodynamic level in HSE06 moved by 0.05 eV in VASP at the same structures (root mean square), by 0.2 in a cell four times as large, and by 0.2 with 60% more starts, which moved a mean of six sites by 0.1. Most hardly moved, and a few by 1 eV or more. Those starts moved HSE06's vertical levels by 0.4 eV, and formation energies in both HSE06 and r²SCAN by 0.2, apart from two sites in Si₃N₄. Where we compared them, HSE06's gaps of such cells lay from about 1.5 eV under measured ones (SiO₂ and AlN) to about 1 over (Nb₂O₅), so whether a level near an edge is in a real film's gap isn't settled.", "check_against_measurements": "In HSE06, eleven vertical levels in amorphous oxides were 0.9 eV from measured absorption, photoemission and detrapping energies (root mean square), which misses our bar of 0.6, though an absorption also has the attraction that these leave out. The error in a change was 1.2 eV, against 2.1 for predicting none. HSE06's thermodynamic levels in two silicate glasses failed against redox potentials in melts: under 80% of pairs were in order, and changes were worse than predicting none. A melt compensates each charge and these cells don't, and the errors follow the defect's charge, by about 1 eV for each unit.", "warnings": ["Some of these results are doubtful; see the notes after them."], "definitions": "A level is the Fermi level at which two relaxed charges are equal in energy, whatever barrier lies between them. A vertical level keeps the atoms of its first charge, and has no attraction between electron and hole. Each method's edges are its own highest filled and lowest empty levels of the same cell with nothing added. They can be tail states, and they and the film's own traps can lie on the miscoordinated atoms that a fast quench leaves. U is the level at which a charge gains an electron less that at which it loses one. It is given only at sites where every carrier is on or beside the defect, and the spin on the Cr changes in both steps with no bond between anions made or broken, so its mean needn't be the difference of the mean levels. A carrier counts as spread if under about half of it lies in a sphere of 15 atoms' volume. So small a cell can't hold a shallow, hydrogen-like state. A state with no unpaired electron is spin-restricted. Some vertical levels' final states were also tried with two unpaired electrons, of parallel or opposed spins, and the lowest that is on or beside the defect counts. Each method has its own state of each charge, which is the lowest that it found before any correction, except that one with a spread carrier has to be 0.7 eV lower to count, and one with a carrier trapped elsewhere 0.5 eV. Charges that weren't tried can be lower, as the film itself can trap further carriers. A bond is any contact within 0.45 Å of the covalent radii's sum that no third atom bridges at over 80°. But two cations, or two anions, that have two N or O neighbours in common count as bonded only if they share a filled orbital near the gap. Formation energies have the Fermi level at the method's own valence edge, and exchange atoms with bcc Cr and Si. They leave out what the glass itself gained, where undoing the defect shows a gain. If the Cr held all the change, its formal valence would be the charge plus 4. An atom's spin or share is that in its Voronoi cell. Where a state lists contacts between the film's cations, two that have an N or O neighbour in common appear only if they share a filled orbital near the gap. A real bond can be missing from that list.", "charges_tried": ["+2", "+1", "0", "−1", "−2"], "site": "6 of 6", "place_angstrom": [9.6, 10.57, 0.52], "bonds_of_the_Si_that_was_there_in_r2scan": "O at 1.58, O at 1.59, O at 1.66, O at 1.68 Å", "the_host_cells_atoms_by_number_of_bonds_in_r2scan": {"Na": {"4": 10, "5": 6, "6": 4, "7": 4}, "O": {"2": 9, "3": 25, "4": 18, "5": 8}, "Si": {"4": 23, "5": 1}}, "structure_before_relaxing_made_from_the_r2scan_host": {"lattice_angstrom": [[11.348, -0.307, -0.09], [-0.308, 11.655, -0.095], [-0.088, -0.098, 11.255]], "positions_angstrom": {"Na1": [5.57, 4.68, 9.68], "Na2": [7.85, 5.43, 4.3], "Na3": [7.6, 8.24, 2.28], "Na4": [-0.09, 1.99, 10.95], "Na5": [3.48, 1.35, 10.83], "Na6": [1.69, 10.52, 0.19], "Na7": [9.1, 1.71, 1.56], "Na8": [0.36, 10.14, 3.08], "Na9": [8.2, 6.5, 7.77], "Na10": [4.79, 6.48, 3.32], "Na11": [-0.23, 7.94, 10.41], "Na12": [2.74, 9.79, 8.53], "Na13": [10.66, 10.27, 9.08], "Na14": [9.07, 8.66, 5.22], "Na15": [9.98, 12.11, 6.57], "Na16": [3.97, 4.33, 1.19], "Na17": [3.36, 10.29, 3.01], "Na18": [3.92, 7.99, 0.26], "Na19": [5.5, 8.18, 5.78], "Na20": [11.99, -1.95, 6.08], "Na21": [8.83, 0.75, 9.14], "Na22": [7.77, 3.34, 7.32], "Na23": [0.62, 4.83, 0.83], "Na24": [2.15, 3.84, 6.48], "O25": [8.87, 10.54, 7.83], "O26": [5.19, 2.5, 3.84], "O27": [5.95, 4.71, 2.57], "O28": [5.07, 2.95, 10.97], "O29": [2.12, 0.04, 9.56], "O30": [11.23, 0.98, 8.73], "O31": [10.23, 2.76, 4.63], "O32": [2.82, 6.3, 1.59], "O33": [7.68, 3.18, 4.01], "O34": [9.6, 0.21, 11.15], "O35": [10.77, 9.63, 11.27], "O36": [0.53, 5.03, 5.19], "O37": [0.47, 8.76, 8.09], "O38": [9.96, 8.35, 2.97], "O39": [7.67, 4.93, 10.85], "O40": [6.2, 0.59, -0.07], "O41": [6.86, 2.37, 1.69], "O42": [3.74, 11.27, 6.67], "O43": [10.34, 5.89, 3.47], "O44": [4.27, 6.35, 7.23], "O45": [-0.06, 7.53, 5.83], "O46": [9.95, 3.51, 0.37], "O47": [5.67, 1.58, 6.33], "O48": [8.45, 1.64, 6.2], "O49": [7.66, 2.42, 10.42], "O50": [8.89, 6.55, 1.36], "O51": [5.57, 10.99, 4.85], "O52": [0.22, 7.05, 1.43], "O53": [3.15, 4.97, 9.19], "O54": [7.44, 8.53, 6.75], "O55": [10.67, 5.98, 8.05], "O56": [9.81, 10.95, 2.12], "O57": [1.48, 7.12, 3.74], "O58": [6.41, 4.94, 7.68], "O59": [5.51, 8.77, 3.42], "O60": [9.22, 4.86, 5.97], "O61": [10.12, 10.7, 4.75], "O62": [2.1, 8.89, 1.81], "O63": [3.61, 11.34, 0.9], "O64": [5.55, 9.67, 0.11], "O65": [6.26, 10.9, 7.41], "O66": [7.79, 10.04, 3.69], "O67": [1.98, 10.92, 4.68], "O68": [3.23, 7.68, 9.36], "O69": [6.99, 9.26, 9.25], "O70": [2.22, 2.58, 8.58], "O71": [5.92, 6.07, 5.24], "O72": [9.33, 3.9, 9.05], "O73": [8.18, 9.67, 0.47], "O74": [0.59, 4.52, 9.58], "O75": [4.49, 3.96, 6.04], "O76": [8.77, 0.87, 3.65], "O77": [5.86, 11.16, 2.28], "O78": [6.86, 7.49, -0.03], "O79": [1.77, 6.45, 7.46], "O80": [9.07, 7.01, 9.96], "O81": [11.11, 3.47, 7.12], "O82": [2.13, 3.28, 11.17], "O83": [3.22, 1.78, 5.42], "O84": [1.57, 0.5, 6.99], "Si85": [7.49, 9.78, 7.74], "Si86": [8.24, 6.57, -0.16], "Si87": [4.7, 2.49, 5.38], "Si88": [1.43, 1.08, 8.56], "Si89": [2.77, 0.26, 5.9], "Si90": [8.71, 2.09, 4.72], "Si91": [6.16, 10.21, 3.56], "Si92": [10.49, 3.98, 5.67], "Si93": [9.11, 11.03, 3.58], "Si94": [5.32, 11.6, 6.33], "Si95": [6.89, 9.0, 10.8], "Si96": [6.39, 3.26, 2.99], "Si97": [10.19, 6.98, 2.23], "Si98": [0.39, 7.32, 7.44], "Si99": [0.25, 6.5, 4.58], "Si100": [1.76, 7.37, 2.1], "Si101": [6.42, 2.2, 0.11], "Si102": [5.39, 5.33, 6.54], "Si103": [3.13, 6.45, 8.39], "Si104": [8.71, 3.69, 10.58], "Si105": [10.74, 4.39, 8.41], "Si106": [5.17, 11.13, 0.79], "Si107": [2.08, 3.81, 9.68], "Cr108": [9.6, 10.57, 0.52]}}, "gap_in_hse06_ev": 5.13, "gap_in_r2scan_ev": 4.03, "levels": [{"charges": "+2/+1", "above_valence_edge_in_hse06_ev": 0.22, "below_conduction_edge_in_hse06_ev": 4.91, "above_valence_edge_in_r2scan_ev": -0.06}, {"charges": "+1/0", "above_valence_edge_in_hse06_ev": 1.84, "below_conduction_edge_in_hse06_ev": 3.29, "above_valence_edge_in_r2scan_ev": 1.4}, {"charges": "0/−1", "above_valence_edge_in_hse06_ev": 3.97, "below_conduction_edge_in_hse06_ev": 1.15, "above_valence_edge_in_r2scan_ev": 3.43}, {"charges": "−1/−2", "above_valence_edge_in_hse06_ev": null, "below_conduction_edge_in_hse06_ev": null, "notes_on_hse06": ["Here there is no value, as our model of point charges can't reliably place the carriers of charge −2."]}], "vertical_levels": [{"from_charge": "+2", "to_charge": "+1", "above_valence_edge_in_hse06_ev": 1.68, "below_conduction_edge_in_hse06_ev": 3.45}, {"from_charge": "+1", "to_charge": "+2", "above_valence_edge_in_hse06_ev": -1.1, "below_conduction_edge_in_hse06_ev": 6.23, "notes_on_hse06": ["Here it lies within the valence band."]}, {"from_charge": "+1", "to_charge": "0", "above_valence_edge_in_hse06_ev": 3.34, "below_conduction_edge_in_hse06_ev": 1.79}, {"from_charge": "0", "to_charge": "+1", "above_valence_edge_in_hse06_ev": 0.45, "below_conduction_edge_in_hse06_ev": 4.68}, {"from_charge": "0", "to_charge": "−1", "above_valence_edge_in_hse06_ev": 5.36, "below_conduction_edge_in_hse06_ev": -0.24, "notes_on_hse06": ["Here it lies within the conduction band."]}, {"from_charge": "−1", "to_charge": "0", "above_valence_edge_in_hse06_ev": 2.59, "below_conduction_edge_in_hse06_ev": 2.53}], "u_by_charge_in_hse06_ev": {"+1": 1.62, "0": 2.13}, "states_in_hse06": [{"charge": "+2", "unpaired_electrons": 0, "lowest_of_the_charges_tried_at_fermi_levels": "unknown, as one charge has no reliable energy", "formation_energy_in_r2scan_ev": 1.66, "correction_included_in_hse06_ev": 1.17, "bonds_of_the_added_Cr": "O at 1.58, O at 1.59, O at 1.70, O at 1.76, O at 2.17 Å", "shortest_new_or_shortened_unbridged_contacts_between_the_films_cations": ["Na3–Na18 at 3.43 Å"], "other_minima": [{"uncorrected_energy_over_this_in_hse06_ev": 0.32, "unpaired_electrons": 2}], "unpaired_electrons_tried_in_either_method": [0, 2], "starts": {"HSE06": 2, "r²SCAN": 23}, "largest_force_ev_per_angstrom": 0.006, "relaxed_positions_of_atoms_that_moved_over_0.15_angstrom": {"Na3": [6.45, 7.0, 2.27], "Na6": [1.9, 10.53, 0.08], "Na7": [9.2, 1.97, 1.93], "Na8": [0.46, 10.33, 3.14], "Na9": [8.12, 6.64, 7.86], "Na10": [4.16, 5.83, 3.69], "Na11": [-0.07, 7.88, 10.49], "Na12": [2.95, 9.79, 8.52], "Na13": [10.58, 10.22, 8.93], "Na17": [3.38, 10.1, 3.01], "Na21": [8.33, 0.9, 8.62], "Na22": [7.83, 3.62, 7.31], "O26": [5.07, 2.62, 3.74], "O29": [2.31, 0.02, 9.54], "O30": [11.32, 0.83, 8.78], "O31": [10.12, 2.88, 4.61], "O32": [2.66, 6.18, 1.82], "O33": [7.58, 3.17, 4.12], "O34": [9.44, 0.05, 11.22], "O35": [10.8, 9.89, 11.17], "O36": [0.28, 5.29, 4.91], "O37": [0.5, 8.78, 8.31], "O38": [10.08, 8.9, 2.05], "O43": [10.06, 6.86, 3.71], "O45": [-0.06, 7.71, 6.02], "O47": [5.71, 1.53, 6.12], "O48": [8.52, 1.81, 6.4], "O50": [8.73, 6.63, 1.49], "O51": [5.69, 10.81, 4.84], "O52": [0.09, 6.96, 1.55], "O56": [9.82, 11.33, 2.19], "O57": [1.34, 7.46, 3.79], "O60": [9.15, 5.01, 5.96], "O62": [2.03, 8.81, 1.59], "O66": [7.88, 9.93, 3.62], "O76": [8.69, 0.82, 3.93], "O77": [6.02, 11.13, 2.25], "O80": [9.15, 7.19, 10.15], "O81": [11.15, 3.66, 7.0], "Si90": [8.65, 2.14, 4.88], "Si91": [6.26, 10.1, 3.48], "Si92": [10.41, 4.15, 5.59], "Si97": [10.06, 7.33, 2.11], "Si98": [0.37, 7.39, 7.59], "Si99": [0.09, 6.87, 4.63], "Cr108": [9.57, 10.48, 0.66]}}, {"charge": "+1", "unpaired_electrons": 1, "carriers": "on or beside the defect", "lowest_of_the_charges_tried_at_fermi_levels": "unknown, as one charge has no reliable energy", "formation_energy_in_r2scan_ev": 1.6, "correction_included_in_hse06_ev": 0.31, "bonds_of_the_added_Cr": "O at 1.61, O at 1.68, O at 1.79, O at 1.82, O at 2.04 Å", "shortest_new_or_shortened_unbridged_contacts_between_the_films_cations": ["Na2–Na3 at 2.92 Å", "Na3–Na18 at 3.38 Å"], "atoms_with_most_spin": [{"atom": "Cr108", "spin": 0.96}], "other_minima": [{"uncorrected_energy_over_this_in_hse06_ev": 0.24, "unpaired_electrons": 1}], "unpaired_electrons_tried_in_either_method": [1], "starts": {"HSE06": 3, "r²SCAN": 14}, "largest_force_ev_per_angstrom": 0.017, "relaxed_positions_of_atoms_that_moved_over_0.15_angstrom": {"Na2": [7.77, 5.52, 4.42], "Na3": [6.39, 7.01, 2.33], "Na6": [1.96, 10.53, 0.09], "Na7": [9.19, 1.78, 1.76], "Na8": [0.45, 10.29, 3.18], "Na10": [4.08, 5.66, 3.75], "Na11": [-0.08, 7.94, 10.52], "Na12": [3.01, 9.78, 8.52], "Na15": [9.74, 12.17, 6.87], "Na17": [3.41, 10.07, 3.02], "Na19": [5.49, 8.17, 5.63], "Na20": [12.02, -1.84, 6.25], "Na21": [8.1, 0.17, 9.74], "Na22": [7.38, 2.92, 7.77], "Na24": [2.04, 3.59, 6.46], "O25": [8.72, 10.5, 8.02], "O29": [2.44, 0.04, 9.52], "O30": [11.4, 0.78, 8.8], "O31": [10.15, 3.03, 4.56], "O32": [2.68, 6.15, 1.86], "O34": [9.58, 0.12, 11.38], "O35": [10.97, 9.89, 11.21], "O36": [0.38, 5.35, 4.97], "O37": [0.55, 8.82, 8.36], "O38": [10.05, 8.85, 2.03], "O42": [3.81, 11.19, 6.53], "O43": [10.12, 6.88, 3.73], "O45": [0.02, 7.78, 6.04], "O48": [8.5, 1.95, 6.29], "O50": [8.73, 6.56, 1.56], "O51": [5.77, 10.97, 4.8], "O52": [0.11, 6.94, 1.57], "O55": [10.68, 6.09, 8.16], "O56": [10.02, 11.3, 2.32], "O57": [1.39, 7.5, 3.79], "O60": [9.26, 5.23, 5.92], "O61": [10.12, 10.69, 4.92], "O62": [2.09, 8.77, 1.58], "O63": [3.72, 11.39, 1.06], "O66": [7.96, 10.03, 3.64], "O69": [6.78, 9.14, 9.22], "O71": [5.77, 6.03, 5.21], "O73": [8.17, 9.68, 0.27], "O76": [8.75, 0.94, 3.86], "O77": [6.1, 11.19, 2.23], "O80": [9.18, 7.11, 10.23], "O81": [11.12, 3.69, 7.0], "Si88": [1.6, 1.0, 8.58], "Si90": [8.69, 2.27, 4.79], "Si91": [6.34, 10.19, 3.48], "Si92": [10.44, 4.26, 5.59], "Si93": [9.18, 11.13, 3.73], "Si97": [10.08, 7.29, 2.13], "Si98": [0.43, 7.43, 7.61], "Si99": [0.15, 6.92, 4.67], "Cr108": [9.74, 10.41, 0.76]}}, {"charge": "0", "unpaired_electrons": 2, "carriers": "on or beside the defect", "lowest_of_the_charges_tried_at_fermi_levels": "unknown, as one charge has no reliable energy", "formation_energy_in_r2scan_ev": 3.0, "bonds_of_the_added_Cr": "O at 1.69, O at 1.71, O at 1.93, O at 1.98, O at 2.00 Å", "shortest_new_or_shortened_unbridged_contacts_between_the_films_cations": ["Na3–Na18 at 3.36 Å"], "atoms_with_most_spin": [{"atom": "Cr108", "spin": 1.87}], "other_minima": [{"uncorrected_energy_over_this_in_hse06_ev": 0.17, "unpaired_electrons": 2}], "unpaired_electrons_tried_in_either_method": [0, 2], "starts": {"HSE06": 2, "r²SCAN": 22}, "largest_force_ev_per_angstrom": 0.022, "relaxed_positions_of_atoms_that_moved_over_0.15_angstrom": {"Na1": [5.61, 4.77, 9.89], "Na2": [7.72, 5.62, 4.19], "Na3": [6.44, 7.17, 2.05], "Na4": [-0.03, 1.56, 11.0], "Na6": [1.91, 10.24, -0.87], "Na7": [9.35, 1.79, 1.83], "Na8": [0.79, 10.5, 2.47], "Na9": [7.93, 6.38, 7.35], "Na10": [4.28, 5.67, 3.77], "Na11": [-0.33, 8.38, 10.9], "Na12": [4.2, 10.01, 8.93], "Na13": [10.36, 10.27, 9.1], "Na14": [8.91, 8.73, 5.23], "Na15": [9.72, 12.23, 6.86], "Na16": [3.71, 4.26, 1.08], "Na17": [3.48, 9.88, 3.08], "Na18": [3.74, 8.16, 0.31], "Na19": [5.42, 8.16, 5.63], "Na20": [12.0, -1.72, 5.94], "Na21": [8.11, 0.24, 9.77], "Na22": [7.32, 2.94, 7.78], "Na23": [0.28, 4.98, 0.55], "Na24": [1.93, 3.69, 6.32], "O25": [8.52, 10.69, 7.96], "O26": [5.19, 2.67, 3.68], "O27": [6.02, 4.88, 2.5], "O29": [2.79, 0.13, 9.11], "O30": [11.54, 0.64, 8.74], "O31": [10.16, 3.15, 4.56], "O32": [2.86, 6.15, 2.07], "O33": [7.66, 3.35, 3.99], "O34": [9.2, 0.05, 11.61], "O35": [11.33, 10.51, 11.35], "O36": [0.34, 5.52, 5.09], "O37": [0.38, 8.83, 8.77], "O38": [10.18, 8.76, 1.75], "O39": [7.81, 4.75, 11.15], "O41": [6.98, 2.47, 1.66], "O42": [3.76, 11.18, 6.13], "O43": [10.3, 7.3, 3.95], "O44": [4.04, 6.19, 7.19], "O45": [0.15, 7.96, 6.27], "O46": [10.02, 3.16, 0.23], "O47": [5.65, 1.56, 6.15], "O48": [8.5, 2.05, 6.29], "O49": [7.58, 2.41, 10.29], "O50": [8.81, 6.49, 1.91], "O51": [6.04, 10.98, 4.82], "O52": [0.24, 6.78, 2.0], "O53": [3.11, 4.97, 9.36], "O54": [7.3, 8.58, 6.7], "O55": [10.5, 6.15, 8.14], "O56": [10.25, 11.36, 2.47], "O57": [1.63, 7.53, 4.06], "O58": [6.23, 4.82, 7.77], "O60": [9.14, 5.36, 5.78], "O61": [9.84, 10.74, 5.06], "O62": [2.08, 8.69, 1.72], "O63": [4.05, 10.47, 0.14], "O64": [6.57, 9.64, 0.46], "O65": [5.95, 10.86, 7.43], "O66": [7.97, 10.17, 3.27], "O67": [1.9, 11.01, 4.32], "O68": [3.63, 7.63, 9.44], "O69": [6.71, 9.15, 9.19], "O70": [2.19, 2.66, 8.38], "O73": [9.05, 9.34, -0.63], "O76": [8.77, 1.03, 3.85], "O77": [5.58, 11.14, 2.28], "O78": [7.42, 7.32, -0.21], "O79": [1.67, 6.61, 7.88], "O80": [9.96, 6.2, 10.86], "O81": [10.97, 3.8, 7.01], "O82": [2.04, 3.12, 11.05], "O83": [3.24, 1.8, 5.09], "O84": [1.69, 0.59, 6.73], "Si85": [7.26, 9.78, 7.73], "Si86": [8.63, 6.27, 0.24], "Si87": [4.69, 2.5, 5.2], "Si88": [1.7, 1.02, 8.36], "Si89": [2.77, 0.29, 5.55], "Si90": [8.72, 2.35, 4.78], "Si91": [6.35, 10.21, 3.41], "Si92": [10.36, 4.4, 5.59], "Si93": [9.22, 11.22, 3.7], "Si94": [5.33, 11.57, 6.12], "Si95": [7.44, 8.82, 10.61], "Si96": [6.45, 3.41, 2.9], "Si97": [10.21, 7.3, 2.3], "Si98": [0.35, 7.54, 7.88], "Si99": [0.29, 7.12, 4.88], "Si100": [1.79, 7.28, 2.4], "Si102": [5.26, 5.25, 6.6], "Si103": [3.15, 6.43, 8.54], "Si104": [8.77, 3.54, 10.56], "Si105": [10.65, 4.55, 8.42], "Si106": [5.49, 10.86, 0.67], "Cr108": [9.87, 10.47, 0.79]}}, {"charge": "−1", "unpaired_electrons": 3, "carriers": "on or beside the defect", "lowest_of_the_charges_tried_at_fermi_levels": "unknown, as one charge has no reliable energy", "formation_energy_in_r2scan_ev": 6.43, "correction_included_in_hse06_ev": 0.27, "bonds_of_the_added_Cr": "O at 1.77, O at 1.84, O at 1.98, O at 2.02, O at 2.12 Å", "shortest_new_or_shortened_unbridged_contacts_between_the_films_cations": ["Na3–Na18 at 3.43 Å"], "atoms_with_most_spin": [{"atom": "Cr108", "spin": 2.74}], "unpaired_electrons_tried_in_either_method": [1, 3], "starts": {"HSE06": 1, "r²SCAN": 24}, "largest_force_ev_per_angstrom": 0.025, "relaxed_positions_of_atoms_that_moved_over_0.15_angstrom": {"Na1": [5.62, 4.74, 9.95], "Na2": [7.78, 5.62, 4.18], "Na3": [6.47, 7.18, 2.04], "Na4": [-0.05, 1.45, 11.0], "Na5": [3.52, 1.2, 10.86], "Na6": [1.86, 10.3, -1.01], "Na7": [9.44, 1.76, 1.84], "Na8": [0.81, 10.45, 2.32], "Na9": [7.93, 6.37, 7.37], "Na10": [4.35, 5.58, 3.8], "Na11": [-0.34, 8.48, 10.94], "Na12": [4.22, 10.04, 8.92], "Na13": [10.34, 10.34, 9.21], "Na14": [8.9, 8.71, 5.21], "Na15": [9.72, 12.2, 6.88], "Na16": [3.69, 4.15, 1.14], "Na17": [3.48, 9.81, 3.12], "Na18": [3.75, 8.24, 0.25], "Na19": [5.43, 8.12, 5.63], "Na20": [11.99, -1.73, 5.89], "Na21": [8.11, 0.24, 9.76], "Na22": [7.39, 2.98, 7.83], "Na23": [0.33, 4.98, 0.55], "Na24": [1.92, 3.71, 6.28], "O25": [8.5, 10.67, 7.97], "O26": [5.19, 2.7, 3.66], "O27": [6.09, 4.89, 2.5], "O28": [5.07, 2.86, 11.12], "O29": [2.87, 0.17, 9.02], "O30": [11.59, 0.64, 8.69], "O31": [10.16, 3.1, 4.61], "O32": [2.83, 5.92, 2.21], "O33": [7.66, 3.34, 4.03], "O34": [9.27, 0.22, 11.49], "O35": [11.43, 10.44, 11.32], "O36": [0.33, 5.46, 5.16], "O37": [0.37, 8.83, 8.76], "O38": [10.34, 8.71, 1.79], "O39": [7.83, 4.77, 11.16], "O41": [7.02, 2.46, 1.68], "O42": [3.76, 11.16, 6.05], "O43": [10.28, 7.2, 3.98], "O44": [4.04, 6.17, 7.16], "O45": [0.13, 7.94, 6.28], "O46": [10.04, 3.22, 0.29], "O47": [5.65, 1.54, 6.12], "O48": [8.48, 2.02, 6.32], "O50": [8.84, 6.49, 1.9], "O51": [6.07, 10.97, 4.81], "O52": [0.27, 6.66, 2.07], "O53": [3.13, 4.98, 9.35], "O55": [10.51, 6.12, 8.15], "O56": [10.27, 11.4, 2.52], "O57": [1.63, 7.45, 4.13], "O58": [6.21, 4.8, 7.81], "O59": [5.68, 8.75, 3.44], "O60": [9.12, 5.28, 5.84], "O61": [9.8, 10.72, 5.09], "O62": [2.22, 8.51, 1.79], "O63": [4.01, 10.53, 0.13], "O64": [6.47, 9.59, 0.44], "O65": [5.93, 10.83, 7.41], "O66": [7.98, 10.15, 3.25], "O67": [1.9, 11.0, 4.27], "O68": [3.67, 7.64, 9.4], "O69": [6.67, 9.13, 9.18], "O70": [2.21, 2.69, 8.33], "O71": [5.91, 6.0, 5.39], "O73": [8.99, 9.34, -0.62], "O76": [8.73, 1.0, 3.87], "O77": [5.57, 11.1, 2.28], "O78": [7.41, 7.31, -0.21], "O79": [1.68, 6.62, 7.89], "O80": [9.98, 6.24, 10.86], "O81": [10.97, 3.75, 7.05], "O82": [2.09, 3.09, 11.01], "O83": [3.25, 1.79, 5.03], "O84": [1.7, 0.61, 6.67], "Si85": [7.25, 9.76, 7.73], "Si86": [8.65, 6.29, 0.24], "Si87": [4.7, 2.5, 5.18], "Si88": [1.75, 1.03, 8.3], "Si89": [2.77, 0.28, 5.48], "Si90": [8.7, 2.31, 4.81], "Si91": [6.36, 10.19, 3.41], "Si92": [10.35, 4.34, 5.64], "Si93": [9.22, 11.21, 3.7], "Si94": [5.33, 11.56, 6.09], "Si95": [7.4, 8.81, 10.6], "Si96": [6.49, 3.41, 2.9], "Si97": [10.27, 7.25, 2.31], "Si98": [0.34, 7.53, 7.89], "Si99": [0.27, 7.06, 4.91], "Si100": [1.83, 7.13, 2.48], "Si102": [5.27, 5.22, 6.61], "Si104": [8.79, 3.54, 10.6], "Si105": [10.66, 4.53, 8.45], "Si106": [5.46, 10.86, 0.66], "Cr108": [9.83, 10.52, 0.8]}}, {"charge": "−2", "unpaired_electrons": 2, "carriers": "some trapped elsewhere in the film", "lowest_of_the_charges_tried_at_fermi_levels": "unknown, as one charge has no reliable energy", "bonds_of_the_added_Cr": "O at 1.78, O at 1.85, O at 1.98, O at 2.01, O at 2.12 Å", "shortest_new_or_shortened_unbridged_contacts_between_the_films_cations": ["Na3–Na18 at 3.25 Å"], "atoms_with_most_spin": [{"atom": "Cr108", "spin": 2.74}, {"atom": "Na18", "spin": -0.23, "from_the_added_atom_angstrom": 5.9, "bonds": "O at 2.23, O at 2.25, O at 2.40, Na at 3.08, Na at 3.25 Å"}, {"atom": "Na3", "spin": -0.17, "from_the_added_atom_angstrom": 5.0, "bonds": "O at 2.35, O at 2.40, O at 2.53, O at 2.54, Na at 3.25 Å"}, {"atom": "Na1", "spin": -0.12, "from_the_added_atom_angstrom": 7.2, "bonds": "O at 2.27, O at 2.35, O at 2.50, O at 2.66 Å"}], "other_minima": [{"uncorrected_energy_over_this_in_hse06_ev": 0.0, "unpaired_electrons": 4}], "unpaired_electrons_tried_in_either_method": [0, 2, 4], "starts": {"HSE06": 4, "r²SCAN": 26}, "largest_force_ev_per_angstrom": 0.023, "relaxed_positions_of_atoms_that_moved_over_0.15_angstrom": {"Na1": [5.6, 4.88, 10.05], "Na2": [7.76, 5.64, 4.14], "Na3": [6.31, 7.14, 1.87], "Na4": [0.01, 1.45, 10.98], "Na6": [1.94, 10.26, -1.06], "Na7": [9.45, 1.72, 1.81], "Na8": [0.84, 10.38, 2.34], "Na9": [7.85, 6.36, 7.33], "Na10": [4.42, 5.62, 3.76], "Na11": [-0.23, 8.43, 10.99], "Na12": [4.28, 10.05, 8.91], "Na13": [10.41, 10.33, 9.2], "Na14": [8.88, 8.76, 5.24], "Na15": [9.79, 12.2, 6.86], "Na16": [3.75, 4.34, 1.09], "Na17": [3.52, 9.67, 2.99], "Na18": [3.72, 8.04, 0.12], "Na19": [5.41, 8.11, 5.65], "Na20": [12.04, -1.75, 5.87], "Na21": [8.14, 0.22, 9.74], "Na22": [7.36, 2.99, 7.8], "Na23": [0.36, 4.94, 0.61], "Na24": [2.01, 4.16, 6.37], "O25": [8.58, 10.66, 7.93], "O26": [5.25, 2.62, 3.64], "O27": [6.14, 4.84, 2.54], "O28": [5.08, 2.85, 11.13], "O29": [2.92, 0.22, 9.03], "O30": [11.64, 0.64, 8.66], "O31": [10.18, 3.08, 4.63], "O32": [2.6, 5.72, 2.52], "O34": [9.36, 0.2, 11.43], "O35": [11.52, 10.42, 11.33], "O36": [0.25, 5.52, 5.17], "O37": [0.38, 8.8, 8.78], "O38": [10.35, 8.7, 1.8], "O39": [7.85, 4.75, 11.15], "O41": [7.06, 2.43, 1.67], "O42": [3.83, 11.12, 6.06], "O43": [10.12, 7.21, 3.99], "O44": [3.93, 6.11, 7.04], "O45": [-0.05, 7.97, 6.3], "O46": [10.06, 3.2, 0.28], "O47": [5.66, 1.55, 6.13], "O48": [8.49, 1.98, 6.32], "O50": [8.77, 6.52, 1.85], "O51": [6.14, 11.01, 4.8], "O52": [0.16, 6.61, 2.14], "O54": [7.28, 8.57, 6.72], "O55": [10.45, 6.12, 8.17], "O56": [10.31, 11.39, 2.49], "O57": [1.46, 7.58, 4.15], "O58": [6.12, 4.79, 7.84], "O59": [5.74, 8.73, 3.5], "O60": [9.05, 5.22, 5.86], "O61": [9.87, 10.72, 5.07], "O62": [2.2, 8.33, 1.75], "O63": [4.09, 10.41, 0.12], "O64": [6.64, 9.61, 0.46], "O65": [6.0, 10.89, 7.42], "O66": [8.02, 10.15, 3.25], "O67": [1.97, 10.91, 4.27], "O68": [3.55, 7.77, 9.15], "O69": [6.72, 9.21, 9.2], "O70": [2.21, 2.72, 8.29], "O71": [5.94, 5.99, 5.43], "O73": [9.09, 9.33, -0.66], "O75": [4.43, 3.89, 5.86], "O76": [8.79, 0.99, 3.86], "O77": [5.6, 11.05, 2.28], "O78": [7.5, 7.3, -0.35], "O79": [1.59, 6.58, 7.75], "O80": [10.04, 6.19, 10.88], "O81": [10.97, 3.77, 7.06], "O82": [2.12, 3.13, 10.98], "O83": [3.29, 1.71, 4.98], "O84": [1.77, 0.54, 6.67], "Si85": [7.29, 9.79, 7.73], "Si86": [8.68, 6.28, 0.19], "Si87": [4.71, 2.46, 5.15], "Si88": [1.8, 1.05, 8.27], "Si89": [2.83, 0.22, 5.47], "Si90": [8.73, 2.29, 4.81], "Si91": [6.41, 10.17, 3.42], "Si92": [10.32, 4.33, 5.65], "Si93": [9.28, 11.2, 3.69], "Si94": [5.39, 11.57, 6.09], "Si95": [7.49, 8.82, 10.58], "Si96": [6.53, 3.36, 2.91], "Si97": [10.19, 7.25, 2.32], "Si98": [0.27, 7.52, 7.88], "Si99": [0.13, 7.12, 4.92], "Si100": [1.73, 7.04, 2.56], "Si102": [5.23, 5.2, 6.6], "Si104": [8.79, 3.52, 10.6], "Si105": [10.64, 4.53, 8.46], "Si106": [5.53, 10.8, 0.66], "Cr108": [9.9, 10.5, 0.77]}}], "notes_on_the_results": {"warnings": ["HSE06 often shares a hole between two O in silica, as at five of our six sites of Al there, where spin resonance finds it on one."]}}